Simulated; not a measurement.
{"series": "Core levels after a step on TiN(111), with a full layer of NH in the places of the next N: MMe₃ binds at N–H and loses Me as CH₄", "what_changes": "the central atom M", "about": "These values are gathered from the members' own records, and the series may have further members that aren't given here. A pair of members is compared in the methods that have both. The methods disagree on it if two put it in opposite orders, each by more than any stated margin, and it's otherwise too close to tell if one is within that margin. Signs are counted likewise. A percentage is null where the mean size is within the margin. Agreement between methods doesn't show that they're right.", "quantities": [{"quantity": "C 1s binding energy from the Fermi level, in eV", "methods_and_checks": ["Plane-wave PAW DFT in VASP 6.6.1, as the difference of total energies with and without a core hole, corrected on a surface for the hole's periodic images. Each functional takes the same structure, which r²SCAN+rVV10 in our DFT code relaxed, mostly from a learned potential's proposal. Each element's binding energies are tied to one measured line, so the functionals' agreement on their size shows little, and it's their changes between members that test them. The runs have a frozen core, and on our test molecules r²SCAN's 2p shifts of Al, Si, P and S were on average 6 to 7% larger than all-electron PySCF's, by up to 0.6 eV, and some metals' were off by as large a share or more. A small shift whose initial- and final-state parts nearly cancel can be off by a larger one. A member with unlike atoms of an element gives the sort that its note names. Unless the quantity names an element, that atom can be of another element from one member to the next, as the one that binds comes first. Outside metals each face has its own zero, its vacuum level, so a change of binding energy between faces includes that of their potentials, and spectra wouldn't show it as it stands. Members can differ in their site and coverage, and their own records have the known errors."], "members": [{"member": "Al (monomer)", "note": "1s of C in C2H6Al, bonded to 3 H and Al; its own record has a doubt; its sort is unchecked against measurements. With a hole in every cell the work function is under 2 eV, so the species probably draws too many electrons.", "r²SCAN": 283.97, "RPBE": 283.94, "PBEsol": 283.97}, {"member": "Ga", "note": "1s of C in C2H6Ga, bonded to 3 H and Ga; its own record has a doubt; its sort is unchecked against measurements. With a hole in every cell the work function is under 2 eV, so the species probably draws too many electrons.", "r²SCAN": 284.48, "RPBE": 284.42, "PBEsol": 284.47}, {"member": "In", "note": "1s of C in C2H6In, bonded to 3 H and In; its own record has a doubt; its sort is unchecked against measurements. With a hole in every cell the work function is under 2 eV, so the species probably draws too many electrons.", "r²SCAN": 284.62, "RPBE": 284.5, "PBEsol": 284.58}], "agreement": {"margin": 0.1, "all methods": {"on_each_member's_sign": {"agree": 3, "disagree": 0}, "on_each_pair's_order": {"agree": 2, "disagree": 0, "too_close_to_tell": 1}}, "RPBE against r²SCAN": {"on_each_member's_sign": {"agree": 3, "disagree": 0}, "on_each_pair's_order": {"agree": 2, "disagree": 0, "too_close_to_tell": 1}, "mean_difference": -0.07, "mean_absolute_difference_as_percent_of_the_mean_size": 0.0, "mean_absolute_difference_in_changes_between_members_as_percent_of_their_mean_size": 13.8}, "PBEsol against r²SCAN": {"on_each_member's_sign": {"agree": 3, "disagree": 0}, "on_each_pair's_order": {"agree": 3, "disagree": 0}, "mean_difference": -0.0167, "mean_absolute_difference_as_percent_of_the_mean_size": 0.0, "mean_absolute_difference_in_changes_between_members_as_percent_of_their_mean_size": 6.2}}}, {"quantity": "shift from the substrate's own line, of a surface atom that the species has changed, in eV", "methods_and_checks": ["Plane-wave PAW DFT in VASP 6.6.1, as the difference of total energies with and without a core hole, corrected on a surface for the hole's periodic images. Each functional takes the same structure, which r²SCAN+rVV10 in our DFT code relaxed, mostly from a learned potential's proposal. Each element's binding energies are tied to one measured line, so the functionals' agreement on their size shows little, and it's their changes between members that test them. The runs have a frozen core, and on our test molecules r²SCAN's 2p shifts of Al, Si, P and S were on average 6 to 7% larger than all-electron PySCF's, by up to 0.6 eV, and some metals' were off by as large a share or more. A small shift whose initial- and final-state parts nearly cancel can be off by a larger one. A member with unlike atoms of an element gives the sort that its note names. Unless the quantity names an element, that atom can be of another element from one member to the next, as the one that binds comes first. Outside metals each face has its own zero, its vacuum level, so a change of binding energy between faces includes that of their potentials, and spectra wouldn't show it as it stands. Members can differ in their site and coverage, and their own records have the known errors."], "members": [{"member": "Al (monomer)", "note": "1s of surface N bonded to 3 Ti, and to Al of the species; its sort is unchecked against measurements", "r²SCAN": -1.3, "RPBE": -1.32, "PBEsol": -1.32}, {"member": "Ga", "note": "1s of surface N bonded to 3 Ti, and to Ga of the species; its sort is unchecked against measurements", "r²SCAN": -1.14, "RPBE": -1.15, "PBEsol": -1.15}, {"member": "In", "note": "1s of surface N bonded to 3 Ti, and to In of the species; its sort is unchecked against measurements", "r²SCAN": -1.19, "RPBE": -1.2, "PBEsol": -1.19}], "agreement": {"margin": 0.1, "all methods": {"on_each_member's_sign": {"agree": 3, "disagree": 0}, "on_each_pair's_order": {"agree": 2, "disagree": 0, "too_close_to_tell": 1}}, "RPBE against r²SCAN": {"on_each_member's_sign": {"agree": 3, "disagree": 0}, "on_each_pair's_order": {"agree": 2, "disagree": 0, "too_close_to_tell": 1}, "mean_difference": -0.0133, "mean_absolute_difference_as_percent_of_the_mean_size": 1.1, "mean_absolute_difference_in_changes_between_members_as_percent_of_their_mean_size": 6.2}, "PBEsol against r²SCAN": {"on_each_member's_sign": {"agree": 3, "disagree": 0}, "on_each_pair's_order": {"agree": 2, "disagree": 0, "too_close_to_tell": 1}, "mean_difference": -0.01, "mean_absolute_difference_as_percent_of_the_mean_size": 0.8, "mean_absolute_difference_in_changes_between_members_as_percent_of_their_mean_size": 12.5}}}]}